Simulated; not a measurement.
{"formula": "Sr2EuTe3", "space_group": "P-3m1", "property": "effective masses", "method": {"name": "r²SCAN+rVV10 without spin–orbit coupling or phonons, as the bare bands' conductivity masses, averaged over each edge's carriers at 300 K", "program": "The DFT code and BoltzTraP2 26.3.1", "known_error": "Our tests don't cover masses that fail their checks, or that are from a gap under 0.1 eV."}, "notes": ["Carrier masses, by BoltzTraP2 on the DFT code's bands in r²SCAN+rVV10 without spin–orbit coupling, whose gap is 0.09 eV. They are averaged over the carriers in all of a band edge's valleys at 300 K, with one relaxation time. The figures in these notes are only a guide, and aren't given as values.", "Values are capped at 50 mₑ. A heavier mass is only rough, and the interpolation's noise can make it far too light.", "r²SCAN+rVV10 puts europium's filled 4f states too high, so the holes here may be theirs where a real crystal's aren't.", "The remaining notes are on the crystal's structure and ground state.", "r²SCAN can make the volume of a compound of divalent Eu 5% too small.", "r²SCAN puts europium's filled 4f states too high, so the real gap may be much wider than r²SCAN's.", "r²SCAN+rVV10 can choose the wrong magnetic order, or give one to a crystal that really has none."], "caution": "Some of these results are doubtful; see the notes after them.", "structure": {"cell": {"a": 4.68, "c": 11.474}, "sites": [["Sr", "2d", "1/3", "2/3", 0.3315], ["Eu", "1a", 0, 0, 0], ["Te", "1b", 0, 0, 0.5], ["Te", "2d", "1/3", "2/3", 0.8376]], "relaxed_in": "r²SCAN+rVV10", "starting_structure": "a calculated one from the Open Quantum Materials Database"}, "values": {"electron_mass_mₑ": null, "hole_mass_mₑ": null}, "ground_state": {"method": "r²SCAN+rVV10", "program": "dft", "energy_above_hull_meV_per_atom": 5, "magnetic_order": "ferromagnetic", "kind_of_order_is_decided_in_this_method": false}, "notes_on_the_results": {"notes": ["Electrons, whose edge lies at M: 0.27 mₑ in the ab plane and 0.32 along c, with a harmonic mean of 0.29. Their density-of-states mass, that of one band with both spins which would hold as many carriers as all their valleys do, is 0.47 mₑ. At the edge's own wavevector, the next band of its spin lies 1.89 eV higher. Among the states within 0.1 eV of the edge, that vertical distance falls to about 1.49 eV. The other spin's edge lies about 0.21 eV higher.", "Holes, whose edge lies at Γ: 7.75 mₑ in the ab plane and 60 along c, with a harmonic mean of 10.9. Their density-of-states mass, that of one band with both spins which would hold as many carriers as all their valleys do, is 6.73 mₑ. Two bands of one spin meet at the edge, to within 5 meV. The other spin's edge lies about 1.74 eV lower.", "With a gap under 0.1 eV the masses are unsure, since a slight error in the levels could close it, or change a light mass greatly.", "The remaining notes are on the crystal's structure and ground state.", "The magnetic order is undecided, since the lowest states are too close to rank with confidence."]}, "run_times": {"this_property": ["r²SCAN+rVV10 single point with band energies, 6 runs (6 atoms, 576 k-points, spin-polarised): from 9 s (bands at 31 k-points) to 71 s (bands at 254 k-points) on 16 vCPUs, summing to 3.2 min.", "BoltzTraP2, band interpolation and Boltzmann transport (6 atoms, 9 bands, 596 irreducible k-points): 18 s on 4 vCPUs (AMD EPYC).", "Together these used 52 vCPU-minutes."]}}